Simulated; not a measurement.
{"formula": "KHC4O4F2", "space_group": "Pbcm", "property": "electric field gradients and quadrupole couplings", "method": {"name": "r²SCAN+rVV10", "program": "dft", "known_error": "In our tests on 74 crystals, 83 quadrupole couplings of various elements lay typically 10% from the measured ones, and within 25% four times in five, though small ones can be far off."}, "notes": ["The gradients are for atoms at rest. Vzz is the tensor's principal value of largest size. A coupling is the size of eQVzz/h, for the isotope's tabulated quadrupole moment Q (Stone, IAEA, INDC(NDS)-0833, 2021). A site's number counts its element's sites in the structure's order.", "Our tests had no ²H. Where water or a CH₃, NH₃ or NH₄ group turns, a measured coupling is an average, and can be far smaller.", "The remaining notes are on the crystal's structure and ground state.", "The gap in r²SCAN+rVV10 is typically 20 to 30% too narrow, by our tests."], "values": {"sites": {"K": {"Vzz_1e21_V_per_m2": 1.16, "asymmetry": 0.0, "Vzz_axis": "at 72° to its shortest bond (to O)", "isotope": "39K", "quadrupole_coupling_size_MHz": 1.7, "highest_NQR_line_MHz": 0.848}, "H": {"Vzz_1e21_V_per_m2": -0.41, "asymmetry": 0.71, "isotope": "2H", "quadrupole_coupling_size_MHz": 0.028, "highest_NQR_line_MHz": 0.026}, "C1": {"Vzz_1e21_V_per_m2": 4.04, "asymmetry": 0.76}, "C2": {"Vzz_1e21_V_per_m2": 3.18, "asymmetry": 0.34}, "O1": {"Vzz_1e21_V_per_m2": -14.3, "asymmetry": 0.24, "isotope": "17O", "quadrupole_coupling_size_MHz": 8.85, "highest_NQR_line_MHz": 2.63}, "O2": {"Vzz_1e21_V_per_m2": 10.9, "asymmetry": 0.4, "isotope": "17O", "quadrupole_coupling_size_MHz": 6.73, "highest_NQR_line_MHz": 1.96}, "F": {"Vzz_1e21_V_per_m2": 28.0, "asymmetry": 0.19}}}, "structure": {"cell": {"a": 4.547, "b": 8.014, "c": 15.363}, "sites": [["K", "4c", 0.21, 0.25, 0], ["H", "4d", 0.4446, 0.185, 0.25], ["C", "8e", 0.1492, 0.5023, 0.2063], ["C", "8e", 0.3375, 0.5943, 0.1428], ["O", "8e", 0.2785, 0.5788, 0.065], ["O", "8e", 0.4508, 0.1842, 0.1722], ["F", "8e", 0.0504, 0.5949, 0.6673]], "relaxed_in": "r²SCAN+rVV10", "starting_structure": "a measured one from the Crystallography Open Database"}, "ground_state": {"method": "r²SCAN+rVV10", "program": "dft", "energy_above_hull_meV_per_atom": 270, "magnetic_order": "none"}, "notes_on_the_results": {"notes": ["Among the atoms of K, Vzz lies along 2 different directions."]}, "run_times": {"this_property": ["r²SCAN+rVV10 single point with electric field gradients (48 atoms, 72 k-points): 17 s on 16 vCPUs (AMD EPYC)."]}}